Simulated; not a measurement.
{"formula": "Ba2ZnOsO6", "space_group": "Fm-3m", "property": "band gap", "method": {"name": "HSE06, without phonons or spin–orbit coupling", "program": "dft", "known_error": "In our one test on a magnet of a 4d or 5d metal HSE06's gap was about 2 eV wider than the measured one, and in 44 magnetic insulators of 3d metals it missed by 0.7 eV on average."}, "notes": ["The least direct gap is taken within one spin.", "HSE06's band edges were sought on its k-mesh, at points where the ground state's bands lie at or near their edges, and where its own levels pointed to a narrower gap. So a place that symmetry doesn't fix is usually taken from those bands, and is only rough.", "HSE06 with spin–orbit coupling isn't set up here for magnets.", "Spin–orbit coupling, which is left out, may change this gap.", "Coordinates of k are in the reciprocal axes of the conventional cell.", "The remaining notes are on the crystal's structure and ground state.", "Without a U, r²SCAN can turn an insulating oxide or halide with moments into a metal.", "The magnetic orders were compared without spin–orbit coupling, which is strong on Os, and can change which is lowest.", "r²SCAN can give a metal moments that are too large, or that the real one lacks, and can choose the wrong order."], "caution": "Some of these results are doubtful; see the notes after them.", "values": {"band_gap_eV": 0.82, "gap_type": "indirect", "valence_top_at": "X", "conduction_bottom_at": "near k = (0.4, 0.4, 0.4)", "least_direct_gap_eV": 1.16, "least_direct_gap_at": "near k = (0.6, 0.6, 0.2)", "band_gap_with_spin_orbit_eV": null}, "structure": {"cell": {"a": 8.092}, "sites": [["Ba", "8c", 0.25, 0.25, 0.25], ["Zn", "4a", 0, 0, 0], ["Os", "4b", 0.5, 0.5, 0.5], ["O", "24e", 0.2613, 0, 0]], "relaxed_in": "r²SCAN", "starting_structure": "a calculated one from the Open Quantum Materials Database"}, "ground_state": {"method": "r²SCAN", "program": "dft", "energy_above_hull_meV_per_atom": 0, "band_gap_eV": 0.0, "band_gap_with_spin_orbit_eV": 0.0, "magnetic_order": "ferromagnetic"}, "notes_on_the_results": {"notes": ["Both edges belong to the majority spin.", "HSE06's state is the lower of two that were found with the d or f orbitals filled differently, by 25 meV per atom.", "HSE06 can hold up moments and open a false gap in a compound of a 4d or 5d metal that is really a metal, as many ruthenates and molybdates are.", "The structure was relaxed as a metal's, since r²SCAN leaves it no gap.", "The remaining notes are on the crystal's structure and ground state.", "The Os ions lie on a symmetry axis and, by a rough count from the net moment, may have their d level partly filled. Uniform strains that split it led to no clearly lower state, but no run started from a Jahn–Teller distortion that alternates from ion to ion. So r²SCAN could have missed a gap that needs such a distortion, or an order of the orbitals or charges."]}, "run_times": {"this_property": ["HSE06 single point with band energies, 2 runs (10 atoms, 5×5×5 k-mesh, bands at 7 k-points, spin-polarised): 2.4 to 2.7 min each on 16 vCPUs (AMD EPYC).", "PBEsol+U single point, 4 runs (10 atoms, 16 k-points, spin-polarised): 4 to 6 s each on 4 vCPUs (AMD EPYC), summing to 20 s.", "PBEsol+U search for the lowest filling of the orbitals (10 atoms, 16 k-points, spin-polarised, light settings): 19 s on 4 vCPUs (AMD EPYC).", "Together these used 84 vCPU-minutes."]}}